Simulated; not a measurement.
{"formula": "Ag2MnSiSe4", "space_group": "Pmn2_1", "property": "Bader charges", "method": {"name": "r²SCAN+rVV10, with Bader's analysis of the density", "program": "our DFT code", "known_error": "In our tests on over 100 crystals, our DFT code's and VASP's mean charges of an element differed by 0.01 e in the median, and by about 0.3 e at most, in perchlorates, where our DFT code's match a calculation with all the electrons."}, "notes": ["A Bader charge is not an oxidation state: in a salt it's usually smaller, and in an alloy it also counts how the atoms share the space.", "Our own script averages the atoms' charges, and gives any maximum of the density on a bond between two like atoms of a non-metal or metalloid to those atoms.", "The remaining notes are on the crystal's structure and ground state.", "Without a U, the gap in r²SCAN+rVV10 of a compound with moments on an open d shell can be several times too narrow.", "r²SCAN+rVV10 can choose the wrong magnetic order, or give one to a crystal that really has none."], "values": {"mean_charges_e": {"Ag": 0.34, "Mn": 1.14, "Si": 2.21, "Se": -1.01}, "mean_basin_volumes_Å3": {"Ag": 23.0, "Mn": 15.3, "Si": 8.6, "Se": 31.2}}, "structure": {"cell": {"a": 7.882, "b": 7.256, "c": 6.802}, "sites": [["Ag", "4b", 0.2633, 0.1854, 0], ["Mn", "2a", 0, 0.6453, 0.0345], ["Si", "2a", 0, 0.3249, 0.524], ["Se", "2a", 0, 0.3326, 0.1891], ["Se", "2a", 0, 0.61, 0.6617], ["Se", "4b", 0.2364, 0.1645, 0.6206]], "relaxed_in": "r²SCAN+rVV10", "starting_structure": "a calculated one from the Materials Project"}, "ground_state": {"method": "r²SCAN+rVV10", "program": "our DFT code", "energy_above_hull_meV_per_atom": 25, "magnetic_order": "antiferromagnetic"}, "run_times": {"this_property": ["Our DFT code, r²SCAN+rVV10 single point with Bader charges (32 atoms, 54 k-points, spin-polarised): 1.8 min on 16 vCPUs (AMD EPYC)."]}}